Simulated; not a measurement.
{"property": "formation energy and charge levels of a defect in a 2D semiconductor or insulator", "host": "monolayer phosphorene (black phosphorus)", "formula": "P", "defect": "Ti on a site of P", "symbol": "Ti_P", "series": ["Atoms on a site of P, in monolayer phosphorene, with what is put in changing", "Monolayers with Ti on the site of an atom, with the host changing"], "method": "Plane-wave PAW DFT in our DFT code, on a free-standing monolayer that repeats only in its plane, with no symmetry and no vibrations. r²SCAN+rVV10 made 105 rough relaxations in a cell of 48 sites at one k-point, from different sites, remade bonds, random moves and net spins, and from the lowest neutral shapes among 120 relaxations in the learned potential PET-MAD and in another. r²SCAN+rVV10 relaxed the lowest few at each charge in the main cell of 144 sites at Γ, and HSE06, which has no dispersion here, relaxed the lowest few of those, and each charge's shape at the next. r²SCAN+rVV10 also tried HSE06's lowest. rev-vdW-DF2 relaxed only r²SCAN+rVV10's lowest, or failing that HSE06's. Each of these three functionals has its own lattice, which is held. Forces were brought under 0.025 eV/Å. The charges from −2 to +2 were tried. The screened hybrid is a single point on HSE06's structure. It is r²SCAN with a share of exact exchange that follows the sheet's calculated screening, from 7% at short range to 100% at long range. Spin–orbit coupling is only in the values that name it, which are single points with any moment along the normal. Each listed charge's lowest state in the main cell was tested by our DFT code's search for lower electronic states. A charged cell is corrected to a lone defect by our own form of the dielectric-slab correction (after Komsa and others, Phys. Rev. X 4, 031044), with r²SCAN+rVV10's static polarisabilities and the far atoms' potentials.", "lab_check_and_known_error": "This kind missed its lab check for levels, sites and ionisation energies, and passed it for the type of doping. The levels were measured by tunnelling in Mo and W dichalcogenides on substrates, while these sheets are free, and are themselves uncertain by 0.1 to 0.35 eV. With spin–orbit shifts added, HSE06's one-electron levels missed 21 measured depths by 0.30 eV on average (14% of the gap, against a mark of 10%), mostly by being shallower, and ordered 87% of clearly different pairs rightly. Its charge transition levels missed 12 by 0.29 eV (15%), the screened hybrid's by 0.27 (14%), and both ordered only 55% rightly. HSE06 had the measured type of doping in 24 of 26 cases, and the site, shape or spin in 10 of 14, some of them measured on thicker crystals, and two hosts' ionisation energies missed by 3% on average. Before doubtful measurements were set aside those were 25 of 29, 10 of 15 and, for three hosts, 6%. No formation energy was checked against a measurement. In r²SCAN+rVV10, and mostly in Mo and W dichalcogenides, a cell about twice as large moved formation energies and levels by 0.02 eV on average (under 1% of the mean energy or gap), though a shallow carrier's can move by 0.2. In that functional VASP repeated 49 formation energies to 0.02 eV on average (0.7% of their mean size), and 99 levels to under 0.01 eV (0.3% of the gap). In 59 cases from across this kind, a search with three times the starts found an HSE06 state that was over 0.1 eV lower (4% of a typical gap) at 10 of 195 charges, by up to 0.85 eV, though at none in a Mo or W dichalcogenide.", "definitions": "A defect counts as named while its guests stay near their sites and no other atom leaves its own by most of a bond. Other defects of the same atoms, such as swaps, weren't searched in full. Charge transition levels are thermodynamic, between the lowest shapes and spins found at each charge, and include the weakly screened energy of charging a sheet in vacuum. Of the band gaps, only the screened hybrid's and G₀W₀'s have that energy too, so a level just beyond another method's edge (a negative depth) can be inside a free sheet's gap. The screened hybrid's depths can be a few tenths of an eV too large, as its gap is mostly wider than G₀W₀'s and lacks spin–orbit coupling. A substrate or a dielectric would narrow the gap, and make donors and acceptors shallower. A carrier spreads over the cell if its mean weight on the outer half of the atoms is over 60% of that on all. A charge that is only such a carrier isn't counted, and a method that doesn't hold a charge has no value for its levels. A defect that is positive at mid-gap acts as a donor, and one that is negative as an acceptor, while a neutral one may still be a deep trap. There two charges are given where a level lies within 0.1 eV, and a neutral defect's spread carrier counts as given up. The screening length is 2π times the in-plane polarisability. One-electron levels are Kohn–Sham eigenvalues above that method's valence band, aligned by the far atoms with no charge correction. They're among the ten bands on either side of the last filled one, less those that spread over the cell. Without spin or spin–orbit coupling each holds two electrons. HSE06's solid reservoirs have r²SCAN+rVV10's cells, which are scaled to its own minimum unless they hold layers, chains or molecules. In a limit that is rich in one of the host's elements, the monolayer sets the other's, and no further compound is considered. A method in which the monolayer is unstable against its elements has no such limits. Heights count from the bent sheet, and nearest atoms are in Å from the defect's middle, with z along the normal. Moments are Hirshfeld's. A small v is a vacancy.", "notes": ["Ti_P(-1) bends or strains the whole cell, so its energy depends on the cell's size.", "At the charge +2, r²SCAN+rVV10 didn't hold a further hole at the defect.", "In r²SCAN+rVV10 the level to the charge -2 lies well inside the conduction band, and isn't listed.", "In the screened hybrid the charge +1 is stable over less than 0.15 eV, which is within the method's error."], "host_values": {"lattice_constants_Å": {"HSE06": [3.284, 4.583], "r²SCAN+rVV10": [3.288, 4.587], "rev-vdW-DF2": [3.309, 4.541]}, "bonds_in_HSE06_Å": {"P–P": [2.2, 2.23]}, "band_gap_eV": {"HSE06": 1.6, "screened hybrid": 2.15, "r²SCAN+rVV10": 1.03, "rev-vdW-DF2": 0.78, "r²SCAN+rVV10 with spin–orbit coupling": 1.03, "G₀W₀ from r²SCAN, on HSE06's structure": 2.18}, "valence_band_from_the_vacuum_eV": {"HSE06": -5.46, "screened hybrid": -5.76, "r²SCAN+rVV10": -5.2, "rev-vdW-DF2": -5.16, "r²SCAN+rVV10 with spin–orbit coupling": -5.2}, "static_screening_length_in_r²SCAN+rVV10_Å": 32.4}, "formation_energy_when_neutral_eV": {"from hcp Ti and black P": {"HSE06": -0.06, "r²SCAN+rVV10": 0.03, "rev-vdW-DF2": 0.11}, "with P from the monolayer itself": {"HSE06": -0.05, "r²SCAN+rVV10": 0.12, "rev-vdW-DF2": 0.21}}, "charge_with_the_Fermi_level_at_mid_gap": {"HSE06": "0", "screened hybrid": "0", "r²SCAN+rVV10": "0", "rev-vdW-DF2": "0"}, "charges_stable_within_the_gap": {"HSE06": [0], "screened hybrid": [1, 0, -1]}, "charge_transition_levels": [{"transition": "(+1/0)", "caution": "Some of these results are doubtful; see the notes after them.", "from_the_vacuum_eV": {"HSE06": -5.75, "screened hybrid": -5.7, "r²SCAN+rVV10": -5.57, "rev-vdW-DF2": -5.46, "r²SCAN+rVV10 with spin–orbit coupling": -5.57}, "above_the_valence_band_eV": {"HSE06": -0.3, "screened hybrid": 0.06, "r²SCAN+rVV10": -0.38, "rev-vdW-DF2": -0.31, "r²SCAN+rVV10 with spin–orbit coupling": -0.38}, "below_the_conduction_band_eV": {"HSE06": 1.89, "screened hybrid": 2.09, "r²SCAN+rVV10": 1.41, "rev-vdW-DF2": 1.09, "r²SCAN+rVV10 with spin–orbit coupling": 1.41}, "notes_on_the_results": {"caution": ["At the charge +1 the carrier is lower when spread over the cell in r²SCAN+rVV10, where a higher state that holds it is counted."]}}, {"transition": "(0/-1)", "from_the_vacuum_eV": {"HSE06": -3.82, "screened hybrid": -3.94, "r²SCAN+rVV10": -4.03, "rev-vdW-DF2": -4.22, "r²SCAN+rVV10 with spin–orbit coupling": -4.03}, "above_the_valence_band_eV": {"HSE06": 1.64, "screened hybrid": 1.82, "r²SCAN+rVV10": 1.16, "rev-vdW-DF2": 0.93, "r²SCAN+rVV10 with spin–orbit coupling": 1.16}, "below_the_conduction_band_eV": {"HSE06": -0.04, "screened hybrid": 0.33, "r²SCAN+rVV10": -0.13, "rev-vdW-DF2": -0.15, "r²SCAN+rVV10 with spin–orbit coupling": -0.13}}], "agreement_of_the_methods": "HSE06, r²SCAN+rVV10 and rev-vdW-DF2 all put the formation energy from the elements within 0.15 eV of zero. HSE06, screened hybrid, r²SCAN+rVV10 and rev-vdW-DF2 agree on its charge at mid-gap. From the vacuum, the 4 functionals' (+1/0) levels span 0.29 eV, or 18% of HSE06's gap. From the vacuum, the 4 functionals' (0/-1) levels span 0.40 eV, or 25% of HSE06's gap.", "states": [{"charge": 1, "method": "HSE06", "net_spin_μB": 0, "structure": "One Ti lies 0.13 Å inwards and 0.76 Å sideways from a site of P, with 7 P at 2.34, 2.40, 2.51, 2.61, 2.90, 2.92 and 2.94 Å. The sheet bends by 0.5 Å across the cell.", "Bader_charges_e": ["Ti +1.53"], "one_electron_levels_in_the_gap_eV": {"HSE06": ["0.86: empty, 55% on P, 45% on Ti", "1.13: empty, 53% on Ti, 47% on P", "1.36: empty, 52% on P, 48% on Ti", "1.43: empty, 70% on P, 30% on Ti"], "r²SCAN+rVV10 with spin–orbit coupling": ["0.30 (×2): empty", "0.60 (×2): empty", "0.80 (×2): empty", "1.03 (×2): empty"]}, "charge_correction_eV": 0.61, "nearest_atoms": ["Ti 0.00 0.00 0.46", "P -1.82 1.70 0.75", "P 1.26 2.04 0.52", "P -0.35 -0.14 -1.85", "P 1.20 -2.32 0.56", "P 1.29 -1.61 -1.58", "P 2.86 0.58 0.48", "P -1.91 -2.24 0.61", "P -2.00 -1.60 -1.54", "P -3.63 0.49 0.64"], "next_states_found": [{"higher_by_eV": {"HSE06": 0.02}, "net_spin_μB": 0, "structure": "One Ti lies 0.17 Å inwards and 0.74 Å sideways from a site of P, with 7 P at 2.32, 2.46 (×2), 2.71 (×2) and 2.98 (×2) Å. The sheet bends by 0.5 Å across the cell."}]}, {"charge": 0, "method": "HSE06", "net_spin_μB": 1, "structure": "One Ti lies 0.18 Å inwards and 0.73 Å sideways from a site of P, with 7 P at 2.37, 2.49 (×2), 2.69 (×2) and 3.02 (×2) Å. The sheet bends by 0.5 Å across the cell.", "largest_moments_μB": ["Ti 0.86"], "Bader_charges_e": ["Ti +1.46"], "one_electron_levels_in_the_gap_eV": {"HSE06": ["1.55: down, empty, 88% on P, 12% on Ti"], "r²SCAN+rVV10 with spin–orbit coupling": ["0.99: empty"]}, "nearest_atoms": ["Ti 0.00 0.00 0.46", "P -1.62 1.87 0.79", "P 1.62 1.87 0.79", "P 0.00 -0.09 -1.91", "P 1.54 -2.20 0.60", "P -1.55 -2.20 0.60", "P 1.65 -1.54 -1.55", "P -1.65 -1.54 -1.55", "P 3.36 0.62 0.62", "P -3.36 0.62 0.62"]}, {"charge": -1, "method": "HSE06", "net_spin_μB": 0, "structure": "One Ti lies 0.27 Å inwards and 0.79 Å sideways from a site of P, with 7 P at 2.36, 2.50 (×4) and 2.88 (×2) Å. The sheet bends by 0.5 Å across the cell.", "Bader_charges_e": ["Ti +1.43"], "one_electron_levels_in_the_gap_eV": {"HSE06": ["0.01: filled, 100% on P", "0.68: filled, 65% on P, 35% on Ti"], "r²SCAN+rVV10 with spin–orbit coupling": ["0.56 (×2): filled"]}, "charge_correction_eV": 0.6, "nearest_atoms": ["Ti 0.00 0.00 0.34", "P -1.62 1.86 0.78", "P 1.62 1.86 0.78", "P 0.00 0.01 -2.02", "P 1.38 -2.06 0.57", "P -1.38 -2.06 0.57", "P 1.61 -1.43 -1.56", "P -1.61 -1.43 -1.56", "P 3.38 0.64 0.60", "P -3.38 0.64 0.60"], "next_states_found": [{"higher_by_eV": {"HSE06": 0.06}, "net_spin_μB": 2, "structure": "One Ti lies 0.66 Å sideways from a site of P, with 6 P at 2.46, 2.52, 2.54, 2.70, 2.86 and 3.08 Å. The sheet bends by 0.5 Å across the cell."}]}], "lowest_neutral_shapes_of_the_search": [{"method": "r²SCAN+rVV10, roughly, in the small cell", "above_the_lowest_eV": 0.0, "net_spin_μB": 1, "structure": "One Ti lies 0.20 Å inwards and 0.74 Å sideways from a site of P, with 7 P at 2.37, 2.49 (×2), 2.71 (×2) and 3.00 (×2) Å. The sheet bends by 0.2 Å across the cell."}, {"method": "r²SCAN+rVV10, roughly, in the small cell", "above_the_lowest_eV": 0.24, "net_spin_μB": 1, "structure": "One Ti lies 0.06 Å inwards and 0.71 Å sideways from a site of P, with 6 P at 2.40, 2.47, 2.55, 2.69, 2.81 and 2.97 Å. The sheet bends by 0.2 Å across the cell."}, {"method": "r²SCAN+rVV10, roughly, in the small cell", "above_the_lowest_eV": 0.48, "net_spin_μB": 1, "structure": "One P lies 0.70 Å inwards and 0.63 Å sideways from a site of P, with 3 P at 2.17 (×2) and 2.22 Å and 1 Ti at 2.45 Å. One P lies 0.98 Å outwards and 0.77 Å sideways from a site of P, with 2 P at 2.16 and 2.22 Å and 1 Ti at 2.57 Å. One Ti lies 0.72 Å inwards and 1.12 Å sideways from a site of P, with 6 P at 2.45, 2.47, 2.50, 2.57, 2.61 and 2.64 Å. A site of P is empty, and around it P–P is 3.30 Å, against 3.29 Å in the perfect sheet."}, {"method": "r²SCAN+rVV10, roughly, in the small cell", "above_the_lowest_eV": 0.83, "net_spin_μB": 1, "structure": "One P lies 0.69 Å outwards and 1.24 Å sideways from a site of P, with 2 P at 2.19 and 2.31 Å and 1 Ti at 2.49 Å. From it, that site's other neighbours are 1 P at 3.63 Å. One Ti lies 0.70 Å inwards and 0.96 Å sideways from a site of P, with 8 P at 2.45, 2.49 (×4) and 2.95 (×3) Å. Those two sites are 2.20 Å apart, in one plane of atoms. The sheet bends by 0.4 Å across the cell."}], "run_times": ["r²SCAN+rVV10 single point in our DFT code (48 atoms): 12 s on 4 vCPUs (AMD EPYC).", "r²SCAN+rVV10 rough relaxations of the search, up to eight in turn, in our DFT code, 23 runs (48 atoms): 51 to 1,158 s each on 4 vCPUs (AMD EPYC, Intel Xeon).", "relaxations with a learned potential, and not DFT (48 atoms): 15 s on one shared H100.", "relaxations with the learned potential PET-MAD, and not DFT (48 atoms): 128 s on 16 vCPUs (AMD EPYC).", "r²SCAN+rVV10 single point in our DFT code, 5 runs (144 atoms): 32 to 79 s each on 16 vCPUs (AMD EPYC).", "r²SCAN+rVV10 relaxation in our DFT code, 11 runs (144 atoms): 132 to 833 s each on 16 vCPUs (AMD EPYC, Intel Xeon).", "HSE06 single point in our DFT code (144 atoms): 13 s on one H200.", "HSE06 relaxation in our DFT code, 8 runs (144 atoms): 13 to 35 s each on one H100.", "HSE06 search for a lower electronic state in our DFT code, 5 runs (144 atoms): 35 to 81 s each on one H100.", "r²SCAN+rVV10 search for a lower electronic state in our DFT code, 3 runs (144 atoms): 251 to 1,280 s each on 16 vCPUs (Intel Xeon).", "screened hybrid single point in our DFT code (144 atoms): 35 s on one H200.", "screened hybrid single point with a search for a lower electronic state in our DFT code, 3 runs (144 atoms): 47 to 117 s each on one H100.", "rev-vdW-DF2 single point in our DFT code (144 atoms): 20 s on 16 vCPUs (AMD EPYC).", "rev-vdW-DF2 relaxation with a search for a lower electronic state in our DFT code, 3 runs (144 atoms): 108 to 449 s each on 16 vCPUs (AMD EPYC, Intel Xeon).", "r²SCAN+rVV10 spin–orbit single point in our DFT code (144 atoms): 10 s on one H100.", "r²SCAN+rVV10 spin–orbit single point with a search for a lower electronic state in our DFT code, 3 runs (144 atoms): 15 to 26 s each on one H100."]}